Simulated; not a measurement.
{"formula": "LaRuRhAs2", "space_group": "I-4m2", "property": "optical response and colour of a metal", "method": {"name": "r²SCAN", "program": "dft", "known_error": "In our tests on 21 metals, its reflectance near 633 nm missed the measured one by 4 percentage points in the median, but by 19 to 28 in copper, TiN and AuAl₂, and in an earlier test by 38 in VN."}, "notes": ["The spectrum is that of independent particles, without local fields or spin–orbit coupling. The free electrons' damping isn't calculated, but taken as 0.1 eV. The transitions between bands are smeared by 0.1 eV, and their lifetimes, which would smooth peaks and dips, are left out.", "A reflectance is a flat surface's at normal incidence, and the colour is that of its mirror reflection in daylight. They and ε are means over polarisations. The film is free-standing and has that mean ε, and the sunlight is AM1.5G. The sphere is far smaller than the wavelength, and a value for a range is a mean over photon energy. The dip is the lowest clear local minimum from 390 to 750 nm, and its place is only rough.", "r²SCAN misplaces the f levels of La, so the transitions from or to them are unreliable.", "The lowest plasmon is taken as the first energy at which ε₁ rises through zero with an ε₂ under 2, or under 5 if that zero is sharp. The strongest peak of energy loss can lie far higher. Over 8 eV ε₁ often grazes zero, so the plasmon can be many eV wide, and another zero could have counted. Its energy hasn't been tested against measurement."], "structure": {"cell": {"a": 4.075, "c": 11.638}, "sites": [["La", "2a", 0, 0, 0], ["Ru", "2c", 0, 0.5, 0.25], ["Rh", "2d", 0, 0.5, 0.75], ["As", "4e", 0, 0, 0.3638]], "relaxed_in": "r²SCAN", "starting_structure": "a calculated one from the Alexandria database"}, "values": {"unscreened_plasma_energy_of_free_electrons_eV": 3.65, "least_unscreened_plasma_energy_over_polarisations_eV": 3.45, "polarisation_of_plasmon_and_onset": "along c", "lowest_plasmon_eV": 15.87, "interband_onset_eV": null, "reflectance_percent": {"450 nm": 44, "550 nm": 47, "633 nm": 51, "650 nm": 51}, "permittivity_at_633_nm": {"ε1": 3.8, "ε2": 18}, "dip_in_reflectance": {"wavelength_nm": 560, "reflectance_percent": 47}, "interband_ε2": {"0.5 eV": 52, "0.75 eV": 25, "1 eV": 19, "1.25 eV": 18, "1.5 eV": 18, "2 eV": 18, "3 eV": 9.6, "5 eV": 9.3}, "colour_CIELAB": {"L*": 75, "a*": -1, "b*": 4, "C*": 4}, "sunlight_absorbed_by_an_opaque_piece_percent": 48, "daylight_through_a_10_nm_film_percent": 25, "width_of_hyperbolic_range_eV": 0.0, "absorption_of_a_small_sphere_in_water_um2_per_um3": {"400 to 700 nm": 17, "700 to 1350 nm": 6.4}, "mean_interband_ε2_from_800_to_2500_nm": 23}, "ground_state": {"method": "r²SCAN", "program": "dft", "energy_above_hull_meV_per_atom": 32, "magnetic_order": "none"}, "notes_on_the_results": {"notes": ["The free electrons' plasma energy is 3.65 eV (3.5 across c and 4.0 along c). The plasmon is given for light polarised along c, where the crystal conducts best. That polarisation's ε₁ first rises through zero at 2.25 eV, but with an ε₂ of 7.5 that is too damped to count as a plasmon. The lowest zero that is sharp, or has little loss, is the plasmon at 15.87 eV.", "Up to 8 eV, the mean ε₂ of the transitions between bands has a local peak of 12 at 4.3 eV. For light polarised along c, the ε₂ of the transitions between bands is already over 1 at 0.3 eV, the lowest energy that is looked at, so no onset is given. A clear window, in which it stays under 1 just above the plasmon, is looked for only where the plasmon lies under 5 eV.", "At 633 nm, by axis, ε is 7.2 + 21i across c and −3.1 + 11i along c.", "Between 0.5 and 5 eV, a small sphere of it in water absorbs with its most prominent peak at 3.92 eV, where its cross-section for each volume is 32 μm² per μm³ and ε is 1.5 + 8.6i for the polarisation that absorbs most. By 5 eV that cross-section has risen further, to 47. The sphere's plasmon needs ε₁ near −3.5 and a small ε₂.", "From 0.67 eV to 2.24 eV, ε₁ is negative for one polarisation and positive for another, and that is the widest of several such stretches. But to count as hyperbolic it has to be larger in size than ε₂ in both, and no such range is 0.05 eV wide. Within that stretch it comes nearest at 1.30 eV, where ε is 9.1 + 21i across c and −6.1 + 13i along c."]}, "run_times": {"this_property": ["r²SCAN single point with independent-particle optics (5 atoms, 800 k-points, 400-point k-mesh for the optics, 89 bands, k·p interpolation between the k-points): 56 s on 4 vCPUs (AMD EPYC)."]}}